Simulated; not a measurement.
{"formula": "C10H8N2O4S", "space_group": "P-1", "property": "orbital make-up of the electronic states", "method": {"name": "r²SCAN+rVV10, with Löwdin's projections of the states", "program": "our DFT code", "known_error": "In our tests on 61 crystals, our DFT code and VASP agreed within 0.05 eV on a centre and 1 point on a share nine times in ten, but another choice of orbitals often changes a share by 10 to 60% of itself, and typically moves a centre by 0.1 eV, or by 0.3 for an early metal's d and 0.7 for a metal's p."}, "notes": ["Our DFT code projects the states on free atoms' orbitals, made orthogonal by Löwdin's method, and our own script averages over energy, so counts and shares are approximate.", "A shell's centre is the mean energy of the middle 80% of its filled states, over all its element's atoms, and its marks are the means around their 10% and 90% points. Its count includes its share of the bonds, so a formally empty shell has one too.", "Energies are from the valence-band top, and states are counted down to −12 eV. A shell may have gaps between its marks, so its centre is a mean and needn't be a level. Weight in a distant band can pull a mark far out, and the centre too.", "The shares of the highest filled and the lowest empty state are means over any states that are degenerate with them. Those within 0.3 eV can differ, since a flatter band nearby can outweigh that state.", "The rest of the states lies in shells that aren't named, such as most elements' outer s, or in no orbital, as between the atoms.", "The remaining notes are on the crystal's structure and ground state.", "In a crystal of molecules, the gap in r²SCAN+rVV10 was typically 35 to 45% narrower than by G₀W₀ in our tests."], "caution": "Some of these results are doubtful; see the notes after them.", "values": {"filled_shells": {"C 2p": {"electrons_per_atom": 2.7, "centre_eV": -4.7, "lower_mark_eV": -9.3, "upper_mark_eV": -1.0}, "H 1s": {"electrons_per_atom": 0.7, "centre_eV": -5.98, "lower_mark_eV": -10.0, "upper_mark_eV": -3.3}, "O 2p": {"electrons_per_atom": 4.5, "centre_eV": -2.76, "lower_mark_eV": -7.7, "upper_mark_eV": -0.3}, "N 2p": {"electrons_per_atom": 2.7, "centre_eV": -6.81, "lower_mark_eV": -10.2, "upper_mark_eV": -2.5}, "S 3p": {"electrons_per_atom": 3.7, "centre_eV": -3.33, "lower_mark_eV": -7.3, "upper_mark_eV": -0.7}}, "shares_within_0.3_eV_of_the_valence_band_top_percent": {"O 2p": 75, "C 2p": 21, "S 3p": 1, "the rest": 3}, "shares_within_0.3_eV_of_the_conduction_band_bottom_percent": {"O 2p": 40, "C 2p": 28, "N 2p": 21, "S 3p": 8, "the rest": 3}, "shares_of_the_highest_filled_state_percent": {"O 2p": 84, "C 2p": 12, "S 3p": 1, "the rest": 3}, "shares_of_the_lowest_empty_state_percent": {"O 2p": 40, "C 2p": 26, "N 2p": 22, "S 3p": 9, "the rest": 3}}, "structure": {"cell": {"a": 5.999, "b": 6.955, "c": 13.151, "alpha": 78.37, "beta": 81.15, "gamma": 69.71}, "sites": [["C", "2i", 0.0217, 0.0308, 0.2696], ["C", "2i", 0.0474, 0.215, 0.5842], ["C", "2i", 0.115, 0.0904, 0.6776], ["C", "2i", 0.2229, 0.0252, 0.3117], ["C", "2i", 0.2331, 0.6512, 0.0995], ["C", "2i", 0.2472, 0.545, 0.2023], ["C", "2i", 0.2819, 0.899, 0.4056], ["C", "2i", 0.4369, 0.7025, 0.0638], ["C", "2i", 0.4608, 0.5808, 0.6531], ["C", "2i", 0.4575, 0.5215, 0.2417], ["H", "2i", 0.0269, 0.8725, 0.8044], ["H", "2i", 0.0864, 0.6892, 0.0523], ["H", "2i", 0.1456, 0.3122, 0.5381], ["H", "2i", 0.1095, 0.489, 0.2483], ["H", "2i", 0.1999, 0.6855, 0.5282], ["H", "2i", 0.2698, 0.0914, 0.7098], ["H", "2i", 0.3323, 0.118, 0.2727], ["H", "2i", 0.433, 0.8845, 0.4457], ["O", "2i", 0.2723, 0.555, 0.6339], ["O", "2i", 0.3118, 0.1732, 0.0568], ["O", "2i", 0.3407, 0.8574, 0.8993], ["O", "2i", 0.4203, 0.3185, 0.405], ["N", "2i", 0.1474, 0.7833, 0.4546], ["N", "2i", 0.4905, 0.802, 0.9627], ["S", "2i", 0.3587, 0.3723, 0.8462]], "relaxed_in": "r²SCAN+rVV10", "starting_structure": "a measured one from the Crystallography Open Database"}, "ground_state": {"method": "r²SCAN+rVV10", "program": "our DFT code", "energy_above_hull_meV_per_atom": 364, "magnetic_order": "none"}, "notes_on_the_results": {"notes": ["What a shell has below the lowest energy that is counted, as in the 2s bands of N, O and F, is left out, so its count can be short. That limit may run through a band here, so the marks and centres of N 2p may depend on it.", "The remaining notes are on the crystal's structure and ground state.", "Its volume ends 8% smaller than in the measured structure from which it began. The calculation leaves out thermal and zero-point expansion."]}, "run_times": {"this_property": ["Our DFT code, r²SCAN+rVV10 single point with density of states (50 atoms, 60 k-points, 450-point k-mesh for the density of states): 3.3 min on 16 vCPUs (Intel Xeon)."]}}